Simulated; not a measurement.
{"formula": "Ba3SrRhO6", "space_group": "R-3c", "property": "band gap and magnetic moments under pressure", "method": {"name": "r²SCAN, from cells of slightly less and more volume with the shape and atoms relaxed, at 0 K", "program": "dft", "known_error": "In our tests of r²SCAN on nine mostly stiff crystals without moments, the gap's dE/d ln V was on average 1.0 eV from the measured one and its dE/dP 7 meV per GPa, though a soft crystal's error per GPa can be many times that, and those tests say nothing of a magnet's slopes."}, "notes": ["The remaining notes are on the crystal's structure and ground state.", "r²SCAN can choose the wrong magnetic order, or give one to a crystal that really has none."], "caution": "The crystal's structure or ground state is in some doubt; see the notes after the results.", "values": {"gap_slope_with_pressure_meV_per_GPa": -11.2, "gap_slope_with_log_volume_eV": 1.08, "least_direct_gap_slope_with_log_volume_eV": 1.08, "log_moment_slope_with_log_volume": 0.16, "hydrostatic_bulk_modulus_GPa": 95.9}, "structure": {"cell": {"a": 10.25, "c": 12.113}, "sites": [["Ba", "18e", 0.3651, 0, 0.25], ["Sr", "6a", 0, 0, 0.25], ["Rh", "6b", 0, 0, 0], ["O", "36f", 0.02, 0.172, 0.4002]], "relaxed_in": "r²SCAN", "starting_structure": "a guess, made by putting other elements into another crystal's structure, and relaxing or resizing it with learned potentials"}, "ground_state": {"method": "r²SCAN", "program": "dft", "energy_above_hull_meV_per_atom": 0, "band_gap_eV": 0.09, "magnetic_order": "ferromagnetic", "kind_of_order_is_decided_in_this_method": false}, "notes_on_the_results": {"notes": ["With 1% less and more volume (steps of 0.01 in ln V), and the shape and atoms relaxed, in the same magnetic order, the pressure changes by +0.98 and −0.94 GPa, which is a bulk modulus of 95.9 GPa. Each 1% of volume changes a by 0.36% and c by 0.28%.", "The r²SCAN gap changes by −11 meV when squeezed and by +11 meV when stretched, so dE/d ln V is 1.08 eV and dE/dP is −11.2 meV per GPa.", "The gap stays direct, so the least direct gap has nearly the same slope.", "The integral of the spin density's size, which is 0.10 μB per atom, changes by −0.16% when squeezed and by +0.16% when stretched, so d ln m/d ln V is 0.16. The net moment doesn't change.", "The remaining notes are on the crystal's structure and ground state.", "The magnetic order is undecided, since the lowest states are too close to rank with confidence.", "A distortion to a lower symmetry strains the crystal by up to 0.6% and shifts atoms by up to 0.04 Å, which is averaged out in the structure that is given.", "Without a U, the gap in r²SCAN of a compound with moments on an open d shell can be several times too narrow.", "The ground state leaves out spin–orbit coupling, which is strong on Rh, and can change or remove the moments, and with them the order and any gap."]}, "run_times": {"this_property": ["r²SCAN relaxation in a fixed cell, 7 runs (22 atoms, 250 k-points, spin-polarised): from 58 s (1 step) to 2.9 min (5 steps) on 16 vCPUs (AMD EPYC), summing to 13 min.", "r²SCAN single point with band energies, 2 runs (22 atoms, 250 k-points, spin-polarised): 79 s (bands at 187 k-points) and 1.7 min (bands at 114 k-points) on 16 vCPUs (AMD EPYC).", "Together these used 4.4 vCPU-hours."]}}